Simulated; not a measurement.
{"formula": "Ti5MnRh4", "space_group": "P4/mmm", "property": "relaxed structure and formation energy", "method": {"name": "r²SCAN", "program": "dft", "known_error": "On alloys and other crystals with few anions or none in our tests, it missed measured formation enthalpies by 0.05 eV per atom and volumes by 1.5% on average. Its competing phases and elements may have used any of our builds. Put on one zero, their energies agreed within 0.13 meV per atom in nine of ten, but about one magnetic run in fifty ended in another state."}, "notes": ["The hull is built from a list of measured and predicted phases of these elements, in the same method. Most of those were relaxed by a learned potential and then loosely by DFT, which in a few left the potential's cell as it was.", "In our tests the cohesive energies of 22 transition metals missed by 0.4 eV per atom on average, and a compound carries its elements' errors in proportion.", "The states at the Fermi level are averaged over about 0.1 eV.", "A label such as Ti1 counts that element's sites, in the structure's order.", "The formation energy is relative to ω-Ti (lower in r²SCAN than its usual form), antiferromagnetic δ-Mn (lower in r²SCAN than its usual form) and fcc Rh.", "Our list of phases has no other structure of this formula, so none was compared.", "r²SCAN can give a metal moments that are too large, or that the real one lacks, and can choose the wrong order."], "caution": "Some of these results are doubtful; see the notes after them.", "structure": {"cell": {"a": 2.983, "c": 16.179}, "sites": [["Ti", "1a", 0, 0, 0], ["Ti", "2g", 0, 0, 0.2087], ["Ti", "2g", 0, 0, 0.4119], ["Mn", "1d", 0.5, 0.5, 0.5], ["Rh", "2h", 0.5, 0.5, 0.1128], ["Rh", "2h", 0.5, 0.5, 0.3092]], "relaxed_in": "r²SCAN", "before_relaxation": {"source": "a calculated one from the Alexandria database", "space_group": "P4/mmm", "cell": {"a": 3.099, "c": 15.225}, "sites": [["Ti", "1a", 0, 0, 0], ["Ti", "2g", 0, 0, 0.2028], ["Ti", "2g", 0, 0, 0.4076], ["Mn", "1d", 0.5, 0.5, 0.5], ["Rh", "2h", 0.5, 0.5, 0.1019], ["Rh", "2h", 0.5, 0.5, 0.3019]]}}, "values": {"formation_energy_eV_per_atom": -0.703, "energy_above_hull_meV_per_atom": 19, "cohesive_energy_eV_per_atom": 5.54, "band_gap_eV": 0.0, "states_at_fermi_level_per_eV_per_atom": 0.48, "unenhanced_sommerfeld_coefficient_mJ_per_K2_per_mol_of_atoms": 1.14, "density_g_per_cm3": 8.14, "volume_Å3_per_atom": 14.39, "magnetic_order": "antiferromagnetic", "kind_of_order_is_decided_in_this_method": false, "net_moment_μB_per_formula_unit": 0.0, "dimensions_of_bonding": 3, "is_polar": false, "nearest_neighbours_Å": {"Ti–Mn": 2.55, "Ti–Rh": 2.62}, "neighbours": {"Ti1": "8 Rh at 2.79 Å and 6 Ti (4 at 2.98 and 2 at 3.38 Å)", "Ti2": "8 Rh (4 at 2.62 and 4 at 2.66 Å) and 6 Ti (4 at 2.98, 1 at 3.29 and 1 at 3.38 Å)", "Ti3": "4 Mn at 2.55 Å, 4 Rh at 2.68 Å and 6 Ti (1 at 2.85, 4 at 2.98 and 1 at 3.29 Å)", "Mn": "8 Ti at 2.55 Å, 4 Mn at 2.98 Å and 2 Rh at 3.09 Å", "Rh1": "8 Ti (4 at 2.62 and 4 at 2.79 Å) and 4 Rh at 2.98 Å", "Rh2": "8 Ti (4 at 2.66 and 4 at 2.68 Å), 4 Rh at 2.98 Å and 1 Mn at 3.09 Å"}, "lowest_mixture_of_other_formulas": [{"formula": "TiRh", "space_group": "Cmcm", "share_of_atoms": 0.6, "formation_energy_eV_per_atom": -0.814, "structure_is_by_analogy": true}, {"formula": "Ti2MnRh", "space_group": "P4/mmm", "share_of_atoms": 0.4, "formation_energy_eV_per_atom": -0.583, "structure_is_from": "OQMD"}], "energy_above_that_mixture_meV_per_atom": 19}, "notes_on_the_results": {"notes": ["DFT reaches this structure both by itself and after a learned potential has taken the relaxation's first steps. No distortion of lower symmetry was looked for, except any that an order of spins or orbitals brings, so the crystal may be unstable against one.", "The magnetic order is undecided, since the lowest states are too close to rank with confidence."]}, "run_times": {"relaxation_and_ground_state": ["The learned potential PET-OMat, first guess at the structure, which DFT may not use (10 atoms): 7 s on 4 vCPUs (Intel Xeon).", "r²SCAN single point, 32 runs (10 atoms): from 11 s (392 k-points, light settings) to 44 s (576 k-points, spin-polarised) on 4 vCPUs (AMD EPYC), summing to 13 min.", "r²SCAN single point, 21 runs (spin-polarised): from 10 s (20 atoms, 196 k-points, light settings) to 1.7 min (40 atoms, 128 k-points, light settings) on 16 vCPUs (AMD EPYC), summing to 16 min.", "r²SCAN relaxation, 11 runs (10 atoms): from 12 s (288 k-points, 6 steps) to 42 s (288 k-points, spin-polarised, 8 steps) on 16 vCPUs (AMD EPYC), summing to 4.6 min.", "r²SCAN relaxation (10 atoms, 98 k-points, 5 steps): 14 s on 4 vCPUs (AMD EPYC).", "r²SCAN single point, 6 runs (spin-polarised, light settings): from 50 s (20 atoms, 196 k-points) to 2.1 min (10 atoms, 392 k-points) on 16 vCPUs (AMD EPYC), summing to 7.0 min.", "r²SCAN single point, 6 runs (10 atoms, spin-polarised, light settings): from 67 s (288 k-points) to 1.9 min (324 k-points) on 4 vCPUs (AMD EPYC), summing to 8.8 min.", "r²SCAN single point with band energies (20 atoms, 288 k-points, bands at 128 k-points, spin-polarised): 60 s on 16 vCPUs (AMD EPYC).", "Together these used 9.2 vCPU-hours."]}}